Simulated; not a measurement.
{"formula": "Mg3BeAl8O16", "space_group": "P6_3mc", "property": "electronic permittivity and Born charges", "method": {"name": "HSE06 perturbation theory, with the ions held, on the structure from r²SCAN", "program": "dft", "known_error": "In our tests of HSE06 on 19 crystals without moments, the electronic permittivity was typically 2% from the measured one, and at worst 35% too low."}, "notes": ["The indices and the reflectance, at normal incidence, hold well below the gap and above the vibrations, and the polarisability is by Clausius and Mossotti's relation. A single permittivity is a mean over directions, and the single index and the reflectance follow from the mean electronic permittivity. The principal indices are listed lowest first, and the birefringence is their spread.", "Tensors have x along a and y in the plane of a and b, and a Born tensor is that of the atom at its site's listed position, with a row for each direction of the field. An element's sites are numbered in the structure's order.", "The structure's stability wasn't tested in HSE06.", "The remaining notes are on the crystal's structure and ground state.", "The gap in r²SCAN is typically 20 to 30% too narrow, by our tests."], "caution": "The crystal's structure or ground state is in some doubt; see the notes after the results.", "structure": {"cell": {"a": 5.68, "c": 18.323}, "sites": [["Mg", "2a", 0, 0, 0], ["Mg", "2a", 0, 0, 0.2008], ["Mg", "2b", "1/3", "2/3", 0.2665], ["Be", "2b", "1/3", "2/3", 0.0038], ["Al", "2b", "1/3", "2/3", 0.4506], ["Al", "2b", "1/3", "2/3", 0.733], ["Al", "6c", 0.1669, 0.8331, 0.8609], ["Al", "6c", 0.4984, 0.5016, 0.1066], ["O", "2a", 0, 0, 0.3088], ["O", "2b", "1/3", "2/3", 0.1615], ["O", "2b", "1/3", "2/3", 0.5483], ["O", "2b", "1/3", "2/3", 0.9165], ["O", "6c", 0.1618, 0.8382, 0.4175], ["O", "6c", 0.1853, 0.8147, 0.0476], ["O", "6c", 0.1857, 0.8143, 0.6657], ["O", "6c", 0.4807, 0.5193, 0.8003]], "relaxed_in": "r²SCAN", "starting_structure": "a measured one from the Crystallography Open Database"}, "values": {"electronic_permittivity": 2.89, "refractive_index": 1.7, "principal_refractive_indices": [1.696, 1.7, 1.7], "birefringence": 0.004, "reflectance_below_the_gap": 0.067, "electronic_polarisability_Å3_per_formula_unit": 23.6, "electronic_permittivity_tensor": [[2.89, 0, 0], [0, 2.89, 0], [0, 0, 2.88]], "born_charges_e": [{"site": "Mg1", "mean": 2.13}, {"site": "Mg2", "mean": 2.07, "tensor": [[2.06, 0, 0], [0, 2.06, 0], [0, 0, 2.08]]}, {"site": "Mg3", "mean": 2.04, "tensor": [[2.01, 0, 0], [0, 2.01, 0], [0, 0, 2.09]]}, {"site": "Be", "mean": 1.73, "tensor": [[1.55, 0, 0], [0, 1.55, 0], [0, 0, 2.09]]}, {"site": "Al1", "mean": 2.83, "tensor": [[2.8, 0, 0], [0, 2.8, 0], [0, 0, 2.89]]}, {"site": "Al2", "mean": 2.81, "tensor": [[2.52, 0, 0], [0, 2.52, 0], [0, 0, 3.39]]}, {"site": "Al3", "mean": 2.86, "tensor": [[3.07, -0.15, -0.13], [-0.15, 2.89, 0.07], [-0.14, 0.08, 2.62]]}, {"site": "Al4", "mean": 2.81, "tensor": [[3.08, -0.33, 0.2], [-0.33, 2.7, -0.11], [0.15, -0.09, 2.64]]}, {"site": "O1", "mean": -1.92, "tensor": [[-1.95, 0, 0], [0, -1.95, 0], [0, 0, -1.86]]}, {"site": "O2", "mean": -1.91, "tensor": [[-1.9, 0, 0], [0, -1.9, 0], [0, 0, -1.94]]}, {"site": "O3", "mean": -1.97, "tensor": [[-1.83, 0, 0], [0, -1.83, 0], [0, 0, -2.26]]}, {"site": "O4", "mean": -1.93, "tensor": [[-1.78, 0, 0], [0, -1.78, 0], [0, 0, -2.24]]}, {"site": "O5", "mean": -1.94, "tensor": [[-2.06, 0.06, -0.24], [0.06, -1.99, 0.14], [-0.21, 0.12, -1.76]]}, {"site": "O6", "mean": -1.87, "tensor": [[-1.93, 0.03, -0.05], [0.03, -1.9, 0.03], [-0.05, 0.03, -1.77]]}, {"site": "O7", "mean": -1.91, "tensor": [[-1.89, -0.02, 0], [-0.02, -1.92, 0], [0.01, -0.01, -1.91]]}, {"site": "O8", "mean": -1.91, "tensor": [[-1.9, 0.02, -0.04], [0.02, -1.89, 0.02], [0, 0, -1.94]]}]}, "measured": ["Measured: refractive index 1.72 (taaffeite, at 589 nm, mean index).", "Measured: refractive index 1.721 (taaffeite, at 589 nm, single value).", "Measured: size of the birefringence 0.004 (taaffeite, single crystal, at 589 nm)."], "ground_state": {"method": "r²SCAN", "program": "dft", "energy_above_hull_meV_per_atom": 0, "magnetic_order": "none"}, "notes_on_the_results": {"notes": ["The remaining notes are on the crystal's structure and ground state.", "Learned potentials relaxed some other structures of this formula and put them higher, and DFT didn't calculate them, so one may still be lower."]}, "run_times": {"this_property": ["HSE06 single point (56 atoms, 9 k-points): 30 s on 16 vCPUs (Intel Xeon).", "HSE06 DFPT permittivity and Born charges with their ground state (56 atoms, 9 k-points, further k-points of its own for the field's response): 2.6 min on 32 vCPUs (Intel Xeon).", "Together these used 90 vCPU-minutes."]}}